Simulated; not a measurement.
{"series": "On α-AlF₃(01-12) at its sixfold site, a compound of Al hands one Cl to one Al atom, and leaves with one of the surface's halogen atoms", "what_changes": "the ligands that stay", "about": "These values are gathered from the members' own records, and the series may have further members that aren't given here. A pair of members is compared in the methods that have both. The methods disagree on it if two put it in opposite orders, each by more than any stated margin, and it's otherwise too close to tell if one is within that margin. Signs are counted likewise. A percentage is null where the mean size is within the margin. Agreement between methods doesn't show that they're right.", "quantities": [{"quantity": "the largest rise on the whole way from the reactants to the products, any desorption included, in eV", "methods_and_checks": ["A model of a step in thermal atomic layer etching. Materials and reagents are varied systematically, so this pair needn't be a known or workable etch. A star marks what is bound to the surface. Each gas is the one written molecule, though some would condense or form dimers, as those of Al and Ga do strongly. Plane-wave PAW DFT on slabs in the DFT code, with no zero-point terms. A learned potential proposed the structures, r²SCAN+rVV10 converged them, and any other method is a single point on those. This sort missed our check against the temperatures at which chlorosilanes begin to exchange Cl for F on fluoride powders, which tests only an order. Over 14 cases, the path's highest point over the free reagent in r²SCAN+rVV10 put 16 of 22 like pairs (73%) in the measured order, where the mark was 75% and chance gives 50%. No other reagent or sort of surface was tested. Si(CH₃)₄, which doesn't react, lay above SiCl₄ on 5 of the 5 fluorides that have both values, where the mark was 5 of 6. No single step's measured barrier was found. RPBE has no dispersion term, so can put a state that dispersion binds, as it does a large adsorbed molecule, far too high. The methods' agreement is therefore also counted without it. A search with twice the effort and another seed led DFT to a highest saddle or a product over 0.1 eV lower in 8 of 28 repeated cases (by up to 1.19 eV), and to another sort of outcome in 3. On bare oxides alone, it found a lower one in 4 of 7. "]}, {"quantity": "the saddle's energy from the gas, in eV", "methods_and_checks": ["A model of a step in thermal atomic layer etching. Materials and reagents are varied systematically, so this pair needn't be a known or workable etch. A star marks what is bound to the surface. Each gas is the one written molecule, though some would condense or form dimers, as those of Al and Ga do strongly. Plane-wave PAW DFT on slabs in the DFT code, with no zero-point terms. A learned potential proposed the structures, r²SCAN+rVV10 converged them, and any other method is a single point on those. This sort missed our check against the temperatures at which chlorosilanes begin to exchange Cl for F on fluoride powders, which tests only an order. Over 14 cases, the path's highest point over the free reagent in r²SCAN+rVV10 put 16 of 22 like pairs (73%) in the measured order, where the mark was 75% and chance gives 50%. No other reagent or sort of surface was tested. Si(CH₃)₄, which doesn't react, lay above SiCl₄ on 5 of the 5 fluorides that have both values, where the mark was 5 of 6. No single step's measured barrier was found. RPBE has no dispersion term, so can put a state that dispersion binds, as it does a large adsorbed molecule, far too high. The methods' agreement is therefore also counted without it. A search with twice the effort and another seed led DFT to a highest saddle or a product over 0.1 eV lower in 8 of 28 repeated cases (by up to 1.19 eV), and to another sort of outcome in 3. On bare oxides alone, it found a lower one in 4 of 7. "]}, {"quantity": "the adsorption energy, in eV", "methods_and_checks": ["A model of a step in thermal atomic layer etching. Materials and reagents are varied systematically, so this pair needn't be a known or workable etch. A star marks what is bound to the surface. Each gas is the one written molecule, though some would condense or form dimers, as those of Al and Ga do strongly. Plane-wave PAW DFT on slabs in the DFT code, with no zero-point terms. A learned potential proposed the structures, r²SCAN+rVV10 converged them, and any other method is a single point on those. This sort missed our check against the temperatures at which chlorosilanes begin to exchange Cl for F on fluoride powders, which tests only an order. Over 14 cases, the path's highest point over the free reagent in r²SCAN+rVV10 put 16 of 22 like pairs (73%) in the measured order, where the mark was 75% and chance gives 50%. No other reagent or sort of surface was tested. Si(CH₃)₄, which doesn't react, lay above SiCl₄ on 5 of the 5 fluorides that have both values, where the mark was 5 of 6. No single step's measured barrier was found. RPBE has no dispersion term, so can put a state that dispersion binds, as it does a large adsorbed molecule, far too high. The methods' agreement is therefore also counted without it. A search with twice the effort and another seed led DFT to a highest saddle or a product over 0.1 eV lower in 8 of 28 repeated cases (by up to 1.19 eV), and to another sort of outcome in 3. On bare oxides alone, it found a lower one in 4 of 7. "], "members": [{"member": "AlCl(CH₃)₂", "note": "F* + AlCl(CH₃)₂ → Cl* + AlF(CH₃)₂. The gas is bound as an adduct, by its Al to the surface's F. Its own record lists a doubt.", "r²SCAN+rVV10": -2.34, "HSE06-D3(BJ)": -2.25, "rev-vdW-DF2": -2.04, "RPBE": -1.13, "ωB97M-V": -2.29}, {"member": "AlCl₂(CH₃)", "note": "F* + AlCl₂(CH₃) → Cl* + AlFCl(CH₃). The gas is bound as an adduct, by its Al to the surface's F. A ligand has all but passed to the surface. Its own record lists a doubt.", "r²SCAN+rVV10": -2.92, "HSE06-D3(BJ)": -2.73, "rev-vdW-DF2": -2.43, "RPBE": -1.11, "ωB97M-V": -2.83}, {"member": "AlCl₃", "note": "F* + AlCl₃ → Cl* + AlFCl₂. The gas is bound as an adduct, by its Al to the surface's F. Its own record lists a doubt.", "r²SCAN+rVV10": -2.88, "HSE06-D3(BJ)": -2.7, "rev-vdW-DF2": -2.37, "RPBE": -1.05, "ωB97M-V": -2.79}], "agreement": {"margin": 0.03, "all methods but RPBE": {"on_each_member's_sign": {"agree": 3, "disagree": 0}, "on_each_pair's_order": {"agree": 2, "disagree": 0, "too_close_to_tell": 1}}, "all methods": {"on_each_member's_sign": {"agree": 3, "disagree": 0}, "on_each_pair's_order": {"agree": 0, "disagree": 1, "too_close_to_tell": 2}}, "HSE06-D3(BJ) against r²SCAN+rVV10": {"on_each_member's_sign": {"agree": 3, "disagree": 0}, "on_each_pair's_order": {"agree": 2, "disagree": 0, "too_close_to_tell": 1}, "mean_difference": 0.153, "mean_absolute_difference_as_percent_of_the_mean_size": 5.7, "mean_absolute_difference_in_changes_between_members_as_percent_of_their_mean_size": 17.2}, "rev-vdW-DF2 against r²SCAN+rVV10": {"on_each_member's_sign": {"agree": 3, "disagree": 0}, "on_each_pair's_order": {"agree": 3, "disagree": 0}, "mean_difference": 0.433, "mean_absolute_difference_as_percent_of_the_mean_size": 16.0, "mean_absolute_difference_in_changes_between_members_as_percent_of_their_mean_size": 36.2}, "ωB97M-V against r²SCAN+rVV10": {"on_each_member's_sign": {"agree": 3, "disagree": 0}, "on_each_pair's_order": {"agree": 3, "disagree": 0}, "mean_difference": 0.0767, "mean_absolute_difference_as_percent_of_the_mean_size": 2.8, "mean_absolute_difference_in_changes_between_members_as_percent_of_their_mean_size": 6.9}, "RPBE against r²SCAN+rVV10": {"on_each_member's_sign": {"agree": 3, "disagree": 0}, "on_each_pair's_order": {"agree": 1, "disagree": 1, "too_close_to_tell": 1}, "mean_difference": 1.62, "mean_absolute_difference_as_percent_of_the_mean_size": 59.6, "mean_absolute_difference_in_changes_between_members_as_percent_of_their_mean_size": 106.9}}}, {"quantity": "the reaction energy, in eV", "methods_and_checks": ["A model of a step in thermal atomic layer etching. Materials and reagents are varied systematically, so this pair needn't be a known or workable etch. A star marks what is bound to the surface. Each gas is the one written molecule, though some would condense or form dimers, as those of Al and Ga do strongly. Plane-wave PAW DFT on slabs in the DFT code, with no zero-point terms. A learned potential proposed the structures, r²SCAN+rVV10 converged them, and any other method is a single point on those. This sort missed our check against the temperatures at which chlorosilanes begin to exchange Cl for F on fluoride powders, which tests only an order. Over 14 cases, the path's highest point over the free reagent in r²SCAN+rVV10 put 16 of 22 like pairs (73%) in the measured order, where the mark was 75% and chance gives 50%. No other reagent or sort of surface was tested. Si(CH₃)₄, which doesn't react, lay above SiCl₄ on 5 of the 5 fluorides that have both values, where the mark was 5 of 6. No single step's measured barrier was found. RPBE has no dispersion term, so can put a state that dispersion binds, as it does a large adsorbed molecule, far too high. The methods' agreement is therefore also counted without it. A search with twice the effort and another seed led DFT to a highest saddle or a product over 0.1 eV lower in 8 of 28 repeated cases (by up to 1.19 eV), and to another sort of outcome in 3. On bare oxides alone, it found a lower one in 4 of 7. "], "members": [{"member": "AlCl(CH₃)₂", "note": "F* + AlCl(CH₃)₂ → Cl* + AlF(CH₃)₂. Its own record lists a doubt.", "r²SCAN+rVV10": 0.13, "HSE06-D3(BJ)": 0.1, "rev-vdW-DF2": 0.1, "RPBE": 0.21, "ωB97M-V": 0.1}, {"member": "AlCl₂(CH₃)", "note": "F* + AlCl₂(CH₃) → Cl* + AlFCl(CH₃). Its own record lists a doubt.", "r²SCAN+rVV10": 0.11, "HSE06-D3(BJ)": 0.08, "rev-vdW-DF2": 0.09, "RPBE": 0.19, "ωB97M-V": 0.07}, {"member": "AlCl₃", "note": "F* + AlCl₃ → Cl* + AlFCl₂. Its own record lists a doubt.", "r²SCAN+rVV10": 0.12, "HSE06-D3(BJ)": 0.09, "rev-vdW-DF2": 0.1, "RPBE": 0.2, "ωB97M-V": 0.08}], "agreement": {"margin": 0.03, "all methods but RPBE": {"on_each_member's_sign": {"agree": 3, "disagree": 0}, "on_each_pair's_order": {"agree": 0, "disagree": 0, "too_close_to_tell": 3}}, "all methods": {"on_each_member's_sign": {"agree": 3, "disagree": 0}, "on_each_pair's_order": {"agree": 0, "disagree": 0, "too_close_to_tell": 3}}, "HSE06-D3(BJ) against r²SCAN+rVV10": {"on_each_member's_sign": {"agree": 3, "disagree": 0}, "on_each_pair's_order": {"agree": 0, "disagree": 0, "too_close_to_tell": 3}, "mean_difference": -0.03, "mean_absolute_difference_as_percent_of_the_mean_size": 25.0, "mean_absolute_difference_in_changes_between_members_as_percent_of_their_mean_size": null}, "rev-vdW-DF2 against r²SCAN+rVV10": {"on_each_member's_sign": {"agree": 3, "disagree": 0}, "on_each_pair's_order": {"agree": 0, "disagree": 0, "too_close_to_tell": 3}, "mean_difference": -0.0233, "mean_absolute_difference_as_percent_of_the_mean_size": 19.4, "mean_absolute_difference_in_changes_between_members_as_percent_of_their_mean_size": null}, "ωB97M-V against r²SCAN+rVV10": {"on_each_member's_sign": {"agree": 3, "disagree": 0}, "on_each_pair's_order": {"agree": 0, "disagree": 0, "too_close_to_tell": 3}, "mean_difference": -0.0367, "mean_absolute_difference_as_percent_of_the_mean_size": 30.6, "mean_absolute_difference_in_changes_between_members_as_percent_of_their_mean_size": null}, "RPBE against r²SCAN+rVV10": {"on_each_member's_sign": {"agree": 3, "disagree": 0}, "on_each_pair's_order": {"agree": 0, "disagree": 0, "too_close_to_tell": 3}, "mean_difference": 0.08, "mean_absolute_difference_as_percent_of_the_mean_size": 66.7, "mean_absolute_difference_in_changes_between_members_as_percent_of_their_mean_size": null}}}]}